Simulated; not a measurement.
{"formula": "Tl2Pt(CN)4", "space_group": "P2_1/c", "property": "lattice thermal conductivity", "of": {"temperature_K": 600}, "method": {"name": "the phonons' Boltzmann equation by relaxation times, with three-phonon and isotope scattering, and wave-like tunnelling between branches, on forces from r²SCAN", "program": "The DFT code and phono3py 4.13, with our own scripts for the force constants", "known_error": "In our tests near 300 K, some in PBEsol, crystals that were too anharmonic for this method or had imaginary modes came out at 0.3 to 4 times the measured value."}, "notes": ["Wavevectors q are in the reciprocal axes of the conventional cell.", "The vibrations are calculated without spin–orbit coupling, which can shift them with such heavy atoms.", "The remaining notes are on the crystal's structure and ground state.", "The gap in r²SCAN is typically 20 to 30% too narrow, by our tests.", "With spin–orbit coupling a gap in r²SCAN is usually too narrow, so it needn't be nearer the real one than the gap without."], "caution": "Some of these results are doubtful; see the notes after them.", "values": {"conductivity_W_per_m_K": null}, "structure": {"cell": {"a": 6.394, "b": 7.329, "c": 9.937, "beta": 112.23}, "sites": [["Tl", "4e", 0.3088, 0.1482, 0.5801], ["Pt", "2a", 0, 0, 0], ["C", "4e", 0.005, 0.4997, 0.7009], ["C", "4e", 0.2674, 0.663, 0.5636], ["N", "4e", 0.0084, 0.0005, 0.3187], ["N", "4e", 0.4238, 0.7405, 0.1029]], "relaxed_in": "r²SCAN", "starting_structure": "a measured one from the Crystallography Open Database"}, "ground_state": {"method": "r²SCAN", "program": "dft", "energy_above_hull_meV_per_atom": 175, "magnetic_order": "none"}, "notes_on_the_results": {"notes": ["The conductivity isn't settled, since the fitted force constants give imaginary phonons, among them one of 4i cm⁻¹ at q = (5/12, 0, −1/3) (in the Brillouin zone of P2_1/c), with 58% of its kinetic energy on Tl, 19% on Pt and 14% on N, which may be the fit's error or a real instability.", "With the imaginary modes simply left out, phono3py gives 0.48 W/(m K) at 600 K, as a mean over directions, with principal values from 0.38 to 0.69. That is by relaxation times and tunnelling, and without four-phonon scattering. It may be far off, and counts as no value. In our test in DFT, five real crystals with modes of up to 110i cm⁻¹ came out at 0.3 to 1.9 times their measured conductivities.", "In its harmonic spectrum, by frozen waves, a mode at Γ or on the zone's boundary is too soft, beside the calculation's noise, to be sure of its frequency or that it's real."]}, "run_times": {"this_property": ["Drawing of randomly displaced supercells: 2 s on 4 vCPUs (Intel Xeon).", "r²SCAN single point, 66 runs: from 5 s (66 atoms, 4 k-points) to 42 s (110 atoms, 6 k-points) on 16 vCPUs, summing to 12 min.", "r²SCAN single point, 8 runs (66 atoms, 2 k-points): 10 to 21 s each on 4 vCPUs, summing to 2.4 min.", "r²SCAN DFPT permittivity and Born charges with their ground state (22 atoms, 40 k-points, further k-points of its own for the field's response): 21 s on 16 vCPUs (AMD EPYC).", "phono3py, harmonic phonons, after a fit of force constants to given forces (22 atoms, 315 q-points): 3.5 min on 16 vCPUs (AMD EPYC).", "phono3py, phonon Boltzmann transport by relaxation times with three-phonon scattering, after a fit of force constants to given forces (22 atoms, 315 q-points): 6.8 min on 16 vCPUs (AMD EPYC).", "Together these used 6.1 vCPU-hours."]}}